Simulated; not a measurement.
{"formula": "Hf5Rh4Cu", "space_group": "P4/mmm", "property": "electric field gradients and quadrupole couplings", "method": {"name": "r²SCAN", "program": "dft", "known_error": "In our tests on 74 crystals, 83 quadrupole couplings of various elements lay typically 10% from the measured ones, and within 25% four times in five, though small ones can be far off."}, "notes": ["The gradients are for atoms at rest. Vzz is the tensor's principal value of largest size. A coupling is the size of eQVzz/h, for the isotope's tabulated quadrupole moment Q (Stone, IAEA, INDC(NDS)-0833, 2021). A site's number counts its element's sites in the structure's order.", "Spin–orbit coupling is left out, which can move the gradients at and beside Hf. In our tests it moved some heavy elements' by next to nothing, and Bi's in Bi₂Se₃ by over half."], "structure": {"cell": {"a": 3.281, "c": 15.908}, "sites": [["Hf", "1a", 0, 0, 0], ["Hf", "2g", 0, 0, 0.2007], ["Hf", "2g", 0, 0, 0.401], ["Rh", "2h", 0.5, 0.5, 0.0991], ["Rh", "2h", 0.5, 0.5, 0.2986], ["Cu", "1d", 0.5, 0.5, 0.5]], "relaxed_in": "r²SCAN", "starting_structure": "a calculated one from the Alexandria database"}, "values": {"sites": {"Hf1": {"Vzz_1e21_V_per_m2": 3.76, "asymmetry": 0.0, "isotope": "177Hf", "quadrupole_coupling_size_MHz": 306, "highest_NQR_line_MHz": 65.6}, "Hf2": {"Vzz_1e21_V_per_m2": 3.06, "asymmetry": 0.0, "isotope": "177Hf", "quadrupole_coupling_size_MHz": 249, "highest_NQR_line_MHz": 53.3}, "Hf3": {"Vzz_1e21_V_per_m2": -1.94, "asymmetry": 0.0, "isotope": "177Hf", "quadrupole_coupling_size_MHz": 158, "highest_NQR_line_MHz": 33.9}, "Rh1": {"Vzz_1e21_V_per_m2": -1.3, "asymmetry": 0.0}, "Rh2": {"Vzz_1e21_V_per_m2": -1.83, "asymmetry": 0.0}, "Cu": {"Vzz_1e21_V_per_m2": 2.24, "asymmetry": 0.0, "Vzz_axis": "along c", "isotope": "63Cu", "quadrupole_coupling_size_MHz": 11.9, "highest_NQR_line_MHz": 5.96}}}, "ground_state": {"method": "r²SCAN", "program": "dft", "energy_above_hull_meV_per_atom": 58, "magnetic_order": "none"}, "notes_on_the_results": {"notes": ["By Löwdin's projections, Cu's d orbitals hold 9.64 electrons, and dxy + dx²−y² − (dxz + dyz)/2 − dz² is −0.02, with z along the axis of Vzz. These counts move charge from anions to cations, so they compare only between sites with like neighbours, and to about 0.03 electron. A positive imbalance makes Vzz more positive, but uneven p orbitals, which aren't counted, often outweigh it.", "At Hf1, Hf2, Hf3, Rh1 and Rh2, a coarser mesh of k-points may change the gradient by up to a quarter, or by 0.04 × 10²¹ V/m² where it is small."]}, "run_times": {"this_property": ["r²SCAN single point with electric field gradients, 2 runs (10 atoms): 11 s (1,176 k-points) and 16 s (2,352 k-points) on 16 vCPUs (AMD EPYC).", "r²SCAN single point (10 atoms, 484 k-points): 75 s on 4 vCPUs (Intel Xeon).", "Together these used 12 vCPU-minutes."]}}